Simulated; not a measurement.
{"formula": "Ba2EuRuO6", "space_group": "C2/m", "property": "refractive index and optical absorption", "method": {"name": "r²SCAN by independent particles, moved to HSE06's gap, without excitons, local fields, phonons or spin–orbit coupling", "program": "dft", "known_error": "We have no test on magnets, and in our tests on 54 other crystals with direct gaps over 1.2 eV, it missed the refractive index measured below the gap by 3% on average."}, "notes": ["Spin–orbit coupling, which is left out, splits a partly filled f shell, and may change the gap and this spectrum markedly.", "The onsets share the error of HSE06's gap. In our one test on a magnet of a 4d or 5d metal HSE06's gap was about 2 eV wider than the measured one, and in 44 magnetic insulators of 3d metals it missed by 0.7 eV on average.", "The remaining notes are on the crystal's structure and ground state.", "r²SCAN puts Eu's filled 4f levels too high, which narrows the gap of a compound of divalent Eu or closes it, and its volume can be 5% too small. It also binds trivalent Eu too weakly, by about 0.6 eV for each Eu atom beyond its usual error, in our test against measurement.", "Beside the open 4f shell of trivalent Ce, Eu or Yb, the gap in r²SCAN usually opens at the 4f levels, and was 4 to 8 times too narrow in our tests on five oxides.", "r²SCAN can choose the wrong magnetic order, or give one to a crystal that really has none."], "caution": "Some of these results are doubtful; see the notes after them.", "values": {"refractive_index_at_long_wavelengths": 2.32, "electronic_permittivity": 5.37, "refractive_index_at_589_nm": 2.57, "refractive_index_at_589_nm_by_polarisation": {"along b": 2.52, "at 6° from c": 2.54, "nearly perpendicular to the bc plane": 2.66}, "birefringence_at_long_wavelengths": 0.05, "birefringence_at_589_nm": 0.141, "abbe_number": null, "onset_of_direct_absorption_at_1_per_μm_eV": 2.32, "onset_above_band_gap_eV": 0.09, "onset_of_direct_absorption_at_10_per_μm_eV": 2.41, "direct_absorption_at_589_nm_per_μm": 0, "efficiency_of_an_ideal_solar_cell_0.5_μm_thick_by_direct_absorption_percent": 15.3}, "structure": {"cell": {"a": 10.295, "b": 5.958, "c": 5.952, "beta": 125.12}, "sites": [["Ba", "4i", 0.25, 0, 0.7492], ["Eu", "2a", 0, 0, 0], ["Ru", "2d", 0, 0.5, 0.5], ["O", "4i", 0.2685, 0, 0.2469], ["O", "8j", 0.0113, 0.2684, 0.2795]], "relaxed_in": "r²SCAN", "starting_structure": "a guess, made by putting other elements into another crystal's structure, and relaxing or resizing it with learned potentials"}, "ground_state": {"method": "r²SCAN", "program": "dft", "energy_above_hull_meV_per_atom": 0, "magnetic_order": "antiferromagnetic"}, "notes_on_the_results": {"notes": ["Every transition is moved up by 1.80 eV, which makes the least direct gap 2.31 eV, as in HSE06. The band gap in HSE06 is 2.23 eV, and without phonons nothing is absorbed between the two.", "The transition across r²SCAN's least direct gap is forbidden or nearly so: its Kane energy 2|p|²/m is under 0.01 eV. The first transition at that point whose mean Kane energy is 1 eV or more lies 2.66 eV higher. But absorption is strong just above that gap, so the transition across the least direct gap doesn't describe the edge.", "The polarisations' onsets lie close together: their spread, from where one reaches 1 per μm to where all do, is 0.07 eV.", "Up to 9 eV, the mean ε₂, smoothed by 0.1 eV, has peaks of 2.9 at 2.6 eV, 4.2 at 3.8 eV, 4.7 at 5.1 eV and 2.1 at 6.3 eV.", "The mean index rises by 0.2411 from 656 to 486 nm, for an Abbe number of 6.5, which doesn't count, since the crystal absorbs at or near those wavelengths.", "Sunlight (AM1.5G) offers 10.1 mA/cm² above the band gap of 2.23 eV, of which a film 500 nm thick on a mirror, with no reflection at its front, absorbs 8.6 by direct transitions. With only the radiative loss of a perfect absorber with that gap, a film's efficiency would be 15.3%. That is as uncertain as the absorption near the edge.", "The shift exceeds the gap that it corrects, so the strength of the absorption near the edge is uncertain. Where that absorption is strong, the index is uncertain too, even at long wavelengths. In a magnet one shift for all transitions is crude, and those within an ion's own shell, which colour many such crystals, are missing. r²SCAN misplaces the f levels of Eu, so the transitions from or to them are unreliable.", "HSE06 can hold up moments and open a false gap in a compound of a 4d or 5d metal that is really a metal, as many ruthenates and molybdates are.", "The remaining notes are on the crystal's structure and ground state.", "Its Eu has a moment of about 6 μB, which marks it as trivalent, or nearly so. The real trivalent ion has no moment in its ground state, since its orbital moment, which is left out here, cancels its spin. r²SCAN also puts its one empty majority-spin 4f level at or just above the Fermi level, which closes any real gap or makes it far too narrow.", "The ground state leaves out spin–orbit coupling, which is strong on Ru, and can change or remove the moments, and with them the order and any gap."]}, "run_times": {"this_property": ["HSE06 single point with band energies (20 atoms, 24 k-points, bands at 5 k-points, spin-polarised): 38 s on 16 vCPUs (AMD EPYC).", "r²SCAN single point with independent-particle optics (20 atoms, 140 k-points, 206 bands, k·p interpolation between the k-points, spin-polarised): 2.5 min on 16 vCPUs (Intel Xeon).", "r²SCAN single point with independent-particle optics (20 atoms, 140 k-points, 1 k-point for the optics, 81 empty bands, spin-polarised): 3.9 min on 16 vCPUs (Intel Xeon).", "Together these used 1.9 vCPU-hours."]}}